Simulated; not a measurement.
{"material": "amorphous Al₆₀Si₂₂Ti₁₈ oxide", "nominal_atomic_percent": {"Al": 22.22, "O": 62.96, "Si": 8.15, "Ti": 6.67}, "how_its_cells_were_made": "The learned potential PET-MAD-S 1.6 cooled 6 melts of about 99 atoms (starting temperature 3500 to 4200 K) at 76 to 93 K/ps, with its pressure corrected to DFT's, to 45% of their starting temperature, and then to 300 K in a few ps. VASP, in r²SCAN+rVV10 without spin, then relaxed each glass's atoms and volume at 0 K. Springs kept the hot anions from pairing. So fast a quench leaves more disorder than a real glass has, and the composition may really crystallise or unmix.", "cell": "Number 5 of 6. One cell's values scatter about the glass's.", "atoms_in_the_cell": {"Al": 22, "O": 61, "Si": 8, "Ti": 6}, "structure": {"method": "A learned potential's quench, last relaxed in r²SCAN+rVV10 by our DFT code.", "cubic_cell_side_angstrom": 10.351, "positions_angstrom": {"Al": [[1.02, 2.82, 9.51], [5.38, 3.54, 8.74], [1.44, 8.77, 3.3], [2.01, 10.09, 5.77], [0.25, 0.35, 1.18], [2.21, 5.46, 4.98], [9.14, 9.36, 5.25], [6.15, 6.25, 8.66], [6.39, 4.95, 3.31], [1.23, 6.51, 1.82], [8.86, 5.22, 1.54], [6.3, 8.23, 3.49], [4.91, 3.72, 5.58], [8.17, 10.09, 2.33], [0.88, 3.25, 2.05], [3.77, 6.22, 2.3], [0.16, 1.13, 4.17], [8.86, 7.01, 3.68], [5.95, 1.65, 3.87], [5.26, 1.11, 6.67], [8.32, 3.36, 8.88], [2.91, 2.48, 4.3]], "O": [[7.25, 1.27, 2.58], [5.32, 2.75, 10.31], [6.77, 9.0, 1.68], [4.45, 4.99, 9.08], [1.75, 1.35, 4.98], [2.3, 5.85, 3.25], [7.01, 6.59, 3.79], [8.38, 9.13, 6.87], [7.42, 6.64, 7.48], [0.1, 2.96, 3.66], [0.24, 7.47, 3.09], [2.56, 3.53, 10.19], [1.81, 5.53, 8.76], [4.46, 1.88, 4.9], [0.36, 7.17, 0.22], [9.24, 0.91, 5.43], [3.36, 0.87, 0.64], [9.18, 7.43, 5.44], [1.31, 9.64, 7.27], [4.39, 8.86, 0.17], [1.54, 1.63, 8.4], [7.41, 4.21, 1.87], [6.89, 4.41, 8.69], [10.04, 3.86, 8.95], [9.68, 0.72, 2.7], [4.99, 2.79, 7.2], [9.3, 9.46, 1.02], [6.22, 6.91, 10.33], [9.63, 0.33, 8.77], [8.14, 2.1, 7.62], [5.44, 9.92, 3.92], [5.31, 5.35, 6.02], [1.62, 10.2, 2.21], [7.78, 8.77, 9.41], [2.43, 7.97, 1.95], [4.98, 7.57, 2.33], [9.9, 7.14, 7.97], [5.07, 2.12, 2.35], [8.72, 3.45, 5.52], [8.08, 9.01, 3.81], [8.5, 6.94, 1.85], [2.5, 2.81, 2.59], [4.9, 7.21, 7.82], [1.3, 9.87, 10.01], [0.31, 4.83, 1.5], [6.24, 3.52, 4.34], [3.99, 10.18, 6.28], [8.76, 5.72, 10.12], [9.1, 5.19, 3.54], [6.16, 0.33, 7.98], [0.5, 2.1, 0.73], [6.77, 1.33, 5.54], [4.86, 4.93, 2.51], [2.89, 5.93, 0.76], [3.17, 3.98, 5.13], [2.83, 9.08, 4.46], [5.15, 7.89, 5.22], [7.96, 2.31, 10.29], [0.47, 9.61, 4.66], [0.59, 4.94, 5.41], [2.98, 6.66, 5.96]], "Si": [[0.87, 0.16, 8.52], [4.54, 6.72, 6.35], [2.99, 5.08, 9.75], [8.18, 2.02, 6.03], [4.37, 9.3, 4.96], [5.63, 8.1, 0.88], [8.64, 7.46, 6.98], [9.82, 4.19, 4.59]], "Ti": [[2.77, 9.46, 0.76], [8.84, 7.78, 0.28], [6.79, 2.57, 1.24], [0.04, 5.88, 9.16], [3.81, 2.45, 1.14], [7.84, 10.21, 8.39]]}}, "density": {"method": "The volume that VASP's r²SCAN+rVV10 gave after the learned potential's quench.", "known_error": "It was 4% from the measured density (root mean square) in 45 oxide glasses and dense films.", "g_per_cm3": 3.12}, "thermal_conductivity": {"method": "Calculated by the harmonic theory of Allen and Feldman, in r²SCAN+rVV10 without spin, by our plane-wave PAW DFT code. That relaxed the cell's atoms again at its volume, to 0.003 eV/Å, and found its force constants by perturbation theory, at 500 eV and Γ. They were interpolated to 4×4×4 wavevectors, with the long-ranged forces of the Born charges. A mode's diffusivity sums its couplings to the others by the heat flux, and we gave that sum's delta function a Gaussian's standard deviation of 1.5 meV, which is four spacings of the lower half of the modes. The modes have Bose–Einstein statistics, and the structure is frozen at every temperature. Anharmonicity, the long free paths of sound waves, any electrons' heat and a film's interfaces are left out.", "known_error": "It usually reads low, and it failed its check on films. For about 55 bulk oxide glasses at room temperature, it gave a median 0.8 of the measured value, and 0.65 to 1.1 for eight in ten. About a quarter of those were measured as diffusivities, which we multiplied by our own heat capacities. For 19 oxide and nitride films the median was 0.8 too, but that range was 0.5 to 1.6, and it predicted the changes between one laboratory's films no better than assuming none. In–Zn and In–Ga–Zn oxides read 0.45 to 0.75, and no oxide of Hf or Zr could be checked. Other temperatures are nearly unchecked, and the cold values can be much lower still, as Si₃N₄'s was at 100 K.", "at_300_k_w_per_m_k": 1.22, "along_x_y_and_z_at_300_k_w_per_m_k": [1.35, 1.21, 1.11], "by_temperature_w_per_m_k": {"100 K": 0.49, "150 K": 0.76, "200 K": 0.963, "250 K": 1.11, "300 K": 1.22, "400 K": 1.36, "500 K": 1.45, "600 K": 1.5}}, "dielectric_response": {"method": "Perturbation theory in r²SCAN+rVV10 by our DFT code, on a shifted 2×2×2 mesh, with the ions' part from the harmonic modes at Γ. One soft mode can dominate that part in a cell.", "known_error": "These weren't themselves checked against measurements. In 356 oxide cells both constants were a median 2% above those of a method in VASP, whose static constant erred by about 25% against measured oxides. That one was 1.6 to 1.8 times too high for five of nine films with much La or Zr, and only 0.4 to 0.6 of the four highest measured constants, those of Nb₂O₅, SrTa₂O₆, LaLuO₃ and a bismuth borate.", "electronic_dielectric_constant": 3.06, "static_dielectric_constant": 9.53, "mean_born_charges_e": {"Al": 2.91, "O": -1.9, "Si": 3.3, "Ti": 4.23}}, "run_times": ["r²SCAN+rVV10 relaxation, perturbation theory with a field and Allen–Feldman sums in our DFT code (97 atoms): 326 s on 16 vCPUs (AMD EPYC)."]}